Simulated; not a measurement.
{"film": "amorphous InGaZnO₄", "defect": "an oxygen vacancy", "method": "Plane-wave PAW DFT in VASP 6.6.1, with the potentials In_d, Ga_d_GW, Zn, O and H, at 450 eV, in a periodic amorphous cell of about 72 metal atoms, made self-consistent at the one k-point (¼, ¼, ¼). Each run begins with a rough one in PBEsol, which in a charged cell gives a BRMIX warning, as it starts from neutral atoms. Every run is a single point at a structure that r²SCAN relaxed in our DFT code, in a cell that a learned potential had quenched. A defect's structure is a minimum from a search about one site. It needn't be the lowest there, nor its charge the stable one. The cell has one defect for about 100 O, and a uniform background cancels any charge. Its O are matched to the perfect film's by the least movement, which also names any vacant site, and a distance from the defect is from the nearest of that site and its H. The O K edge is the absorption of X-rays by one O's 1s electron, in the dipole approximation, as the mean of three polarisations. The cell is made self-consistent, without spin, with a whole 1s electron or half of one taken from that O and from the cell, in the meta-GGA r²SCAN or LAK. With that density held, the empty levels are found at four special k-points. A line's energy is its level, plus the cost in total energy of the whole hole in the same functional, plus one constant for each method, which puts crystalline ZnO's highest peak at 537.6 eV, the median of seven published spectra, which span 1.1 eV. Lines are Gaussians, 1 eV wide at half height, and there are no vibrations or excitations of a second electron. Everything is for 528 to 548 eV. The edge is where the cross-section first reaches 0.25 Mb, the mean energy is weighted by it, and a peak is a maximum that stands out by 3% of the highest. An initial-state shift is the depth of r²SCAN's 1s level with no hole, less the mean in the perfect cell. For that, the levels of the half of the atoms that lie furthest from the defect are aligned with the perfect cell's. The O is the hydroxyl's, or at a vacancy the one within 4 Å whose level the vacancy changes most, up or down. It's compared with the O at the same site of the perfect film. A film's spectrum would be the mean over all its O. The initial-state shifts aren't corrected for the charged defect's periodic images or background. In, Ga and Zn count as bonded to O within 2.65, 2.35 and 2.5 Å, and to H within 2.45, 2.2 and 2.25, and H to O within 1.3.", "film's_making": "The film is modelled by 8 cubic, periodic and stoichiometric cells of 168 atoms, with no surface and no hydrogen of their own. A learned potential cooled each from a melt, at 10 K/ps from 1,900 to 700 K, at no pressure. r²SCAN relaxed the cells to zero pressure, though a cube keeps a shear stress of about 1 GPa, and aged them: it put a vacancy (neutral, and +2) or a proton at each O, or a hydride beside each metal atom, relaxed, undid that and relaxed again, and kept any form that was over 0.04 eV lower with no O–O or metal–metal bond. A wider search can still find lower ones. A sputtered or ALD film isn't made so, and its structure may differ.", "known_errors": "At three sites in r²SCAN with a whole hole, a 3×3×3 mesh in place of the four k-points changed the cross-section by 1% on average, and moved the edge and peaks by at most 0.1 eV, though a faint peak can come or go. No larger cell was tried, and no second code has repeated a spectrum.", "lab_check": "Six measured peaks of crystalline β-Ga₂O₃, In₂O₃ and Mg(OH)₂ were compared with our nearest ones. On the scale that we had fixed beforehand, from the highest peaks of ZnO and MgO, r²SCAN's with a whole hole were 1.0 eV off on average, or 30% of the peaks' spacing, which misses our bar of 15%. That matched different peaks of MgO, so after seeing the spectra we set the scale here on ZnO alone. On it the miss is 0.5 eV (15%) with a whole hole in either functional, which is no fresh test. Half a hole does as well on the oxides, but gives no separate first peak in the hydroxide. The heights weren't checked, and we found no measured spectrum of a film like these or of a defect.", "series": "O K edges: oxygen vacancies in amorphous InGaZnO₄", "cell": {"name": "cell 2, site 132", "atoms_with_no_defect": "In24 Ga24 Zn24 O96", "side_Å": 12.93, "film's_density_g/cm³": 5.84}, "charge": "+2", "metals_about_the_vacant_site_in_the_perfect_film": "Ga2Zn", "atoms_within_4_Å_of_the_defect_or_described_below,_by_their_numbers_in_this_cell,_xyz_in_Å": "the vacant site: 0.00 0.00 0.00; O 101: -0.62 -1.78 -0.61; Ga 25: -0.95 -0.46 -1.87; Zn 58: 0.73 -1.94 0.78; O 140: 1.41 2.16 -0.02; Ga 47: 0.02 2.32 1.23; O 108: -2.25 0.70 -1.18; O 114: 0.45 0.35 -2.71; O 137: -0.09 1.08 2.59; O 117: 2.48 -0.65 1.42; Zn 65: 1.90 1.29 -1.90; O 149: -1.71 2.65 0.62; In 6: -3.03 0.80 0.82; O 87: -2.59 -0.84 1.90; Zn 67: -1.07 -0.79 3.10; O 109: -0.02 -2.29 2.54; Zn 60: 1.63 0.14 3.03; Zn 56: -2.11 2.64 -1.41; In 1: 3.39 1.26 0.86; O 79: 2.14 -3.23 0.39; O 82: -2.14 -1.42 -2.93; In 4: -2.31 -3.05 -0.88; O 155: 3.68 0.91 -1.16", "O": "atom 101", "is": "the most changed O within 4 Å", "neighbours_(and_how_many_O_each_metal_has)": "Ga at 1.86 Å (4 O), Zn at 1.95 Å (4 O), In at 2.13 Å (6 O)", "from_the_defect_Å": 1.99, "in_the_perfect_film": "Ga at 1.91 Å (5 O), Zn at 1.99 Å (4 O), In at 2.01 Å (5 O)", "moved_from_there_Å": 0.58, "initial-state_shift_in_r²SCAN_eV": 0.14, "of_which_the_change_from_the_perfect_film_eV": 0.81, "absorption_in_the_perfect_film": {"cross-section_in_Mb_at_every_0.5_eV_from_528_eV": {"r²SCAN, whole hole": "0.00 0.00 0.00 0.00 0.02 0.07 0.18 0.33 0.45 0.51 0.54 0.63 0.78 0.97 0.98 1.01 1.04 0.89 0.72 0.56 0.45 0.44 0.44 0.41 0.40 0.43 0.44 0.41 0.39 0.40 0.44 0.42 0.37 0.35 0.34 0.35 0.37 0.40 0.41 0.40 0.44", "r²SCAN, half a hole": "0.00 0.00 0.00 0.01 0.03 0.08 0.17 0.30 0.44 0.54 0.57 0.60 0.73 0.84 0.95 1.16 1.25 1.19 0.99 0.76 0.66 0.61 0.56 0.53 0.50 0.51 0.51 0.48 0.47 0.53 0.54 0.47 0.42 0.38 0.38 0.40 0.42 0.42 0.41 0.43 0.48", "LAK, whole hole": "0.00 0.00 0.00 0.00 0.03 0.09 0.20 0.34 0.44 0.50 0.56 0.67 0.83 0.98 0.96 0.99 1.01 0.84 0.66 0.51 0.41 0.40 0.40 0.39 0.40 0.43 0.43 0.40 0.38 0.39 0.42 0.40 0.36 0.34 0.34 0.34 0.36 0.39 0.39 0.39 0.43"}, "peaks_in_eV_(and_Mb)": {"r²SCAN, whole hole": "535.8 (1.05), 540.8 (0.44), 543.1 (0.44)", "r²SCAN, half a hole": "536.0 (1.25), 542.8 (0.54)", "LAK, whole hole": "534.6 (0.99), 535.8 (1.02), 540.8 (0.44), 543.1 (0.42)"}, "edge_eV": {"r²SCAN, whole hole": 531.24, "r²SCAN, half a hole": 531.31, "LAK, whole hole": 531.17}, "mean_energy_eV": {"r²SCAN, whole hole": 538.44, "r²SCAN, half a hole": 538.59, "LAK, whole hole": 538.36}}, "absorption_with_the_defect": {"cross-section_in_Mb_at_every_0.5_eV_from_528_eV": {"r²SCAN, whole hole": "0.00 0.00 0.00 0.00 0.00 0.01 0.05 0.16 0.39 0.68 0.91 0.96 0.84 0.74 0.81 0.91 0.88 0.84 0.83 0.68 0.50 0.47 0.53 0.50 0.44 0.42 0.44 0.46 0.46 0.44 0.42 0.43 0.40 0.37 0.38 0.36 0.32 0.32 0.33 0.35 0.35", "r²SCAN, half a hole": "0.00 0.00 0.00 0.00 0.01 0.03 0.08 0.19 0.35 0.55 0.77 0.94 0.95 0.89 0.85 0.88 0.95 1.10 1.08 0.84 0.68 0.71 0.71 0.63 0.54 0.52 0.55 0.58 0.57 0.53 0.53 0.51 0.48 0.48 0.45 0.40 0.37 0.37 0.38 0.37 0.36", "LAK, whole hole": "0.00 0.00 0.00 0.00 0.00 0.01 0.06 0.20 0.47 0.78 0.96 0.93 0.81 0.74 0.82 0.88 0.82 0.82 0.80 0.62 0.46 0.44 0.50 0.46 0.41 0.41 0.43 0.46 0.45 0.42 0.40 0.42 0.40 0.37 0.37 0.35 0.31 0.31 0.33 0.35 0.34"}, "peaks_in_eV_(and_Mb)": {"r²SCAN, whole hole": "533.3 (0.97), 535.6 (0.91), 539.1 (0.54), 541.9 (0.46)", "r²SCAN, half a hole": "533.7 (0.96), 536.7 (1.12), 538.7 (0.73), 541.7 (0.58)", "LAK, whole hole": "533.2 (0.97), 535.4 (0.88), 539.1 (0.50), 541.6 (0.46)"}, "edge_eV": {"r²SCAN, whole hole": 531.72, "r²SCAN, half a hole": 531.7, "LAK, whole hole": 531.62}, "mean_energy_eV": {"r²SCAN, whole hole": 538.38, "r²SCAN, half a hole": 538.64, "LAK, whole hole": 538.29}}, "change_from_the_perfect_film_eV": {"edge": {"r²SCAN, whole hole": 0.48, "r²SCAN, half a hole": 0.38, "LAK, whole hole": 0.44}, "mean energy": {"r²SCAN, whole hole": -0.06, "r²SCAN, half a hole": 0.05, "LAK, whole hole": -0.08}}, "run_times": ["r²SCAN ground state, with core levels and field gradients, in VASP, 2 runs (167 to 168 atoms): 715 to 1,333 s each on 16 vCPUs (AMD EPYC).", "r²SCAN single point with a core hole, and its absorption at that density, in VASP, 2 runs (167 to 168 atoms): 2,586 to 3,256 s each on 16 vCPUs (AMD EPYC, Intel Xeon).", "r²SCAN single point with half a core hole, and its absorption at that density, in VASP, 2 runs (167 to 168 atoms): 1,391 to 3,214 s each on 16 vCPUs (AMD EPYC, Intel Xeon).", "LAK single point with a core hole, and its absorption at that density, in VASP, 2 runs (167 to 168 atoms): 2,020 to 2,468 s each on 16 vCPUs (Intel Xeon).", "LAK ground state, with core levels and field gradients, in VASP, 2 runs (167 to 168 atoms): 508 to 830 s each on 16 vCPUs (AMD EPYC, Intel Xeon)."]}